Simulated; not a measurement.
{"formula": "Ca2Ir3CuGe4", "space_group": "P-4m2", "property": "electric field gradients and quadrupole couplings", "method": {"name": "r²SCAN", "program": "our DFT code", "known_error": "In our tests on 74 crystals, 83 quadrupole couplings of various elements lay typically 10% from the measured ones, and within 25% four times in five, though small ones can be far off."}, "notes": ["The gradients are for atoms at rest. Vzz is the tensor's principal value of largest size. A coupling is the size of eQVzz/h, for the isotope's tabulated quadrupole moment Q (Stone, IAEA, INDC(NDS)-0833, 2021). A site's number counts its element's sites in the structure's order. The gradients are calculated with harder PAW data than usual, which can change the gradients at elements other than Ir by about a tenth.", "Spin–orbit coupling is left out, which can move the gradients at and beside Ir. In our tests it moved some heavy elements' by next to nothing, and Bi's in Bi₂Se₃ by over half."], "caution": "Some of these results are doubtful; see the notes after them.", "structure": {"cell": {"a": 4.207, "c": 10.141}, "sites": [["Ca", "2g", 0, 0.5, 0.2509], ["Ir", "1a", 0, 0, 0], ["Ir", "2g", 0, 0.5, 0.6293], ["Cu", "1b", 0.5, 0.5, 0], ["Ge", "1c", 0.5, 0.5, 0.5], ["Ge", "1d", 0, 0, 0.5], ["Ge", "2g", 0, 0.5, 0.8713]], "relaxed_in": "r²SCAN", "starting_structure": "a calculated one from the Alexandria database"}, "values": {"sites": {"Ca": {"Vzz_1e21_V_per_m2": 1.47, "asymmetry": 0.43, "isotope": "43Ca", "quadrupole_coupling_size_MHz": 1.45, "highest_NQR_line_MHz": 0.305}, "Cu": {"Vzz_1e21_V_per_m2": 3.96, "asymmetry": 0.0, "isotope": "63Cu", "quadrupole_coupling_size_MHz": 21.0, "highest_NQR_line_MHz": 10.5}, "Ge1": {"Vzz_1e21_V_per_m2": -5.16, "asymmetry": 0.0, "isotope": "73Ge", "quadrupole_coupling_size_MHz": 24.5, "highest_NQR_line_MHz": 4.08}, "Ge2": {"Vzz_1e21_V_per_m2": -5.75, "asymmetry": 0.0, "isotope": "73Ge", "quadrupole_coupling_size_MHz": 27.2, "highest_NQR_line_MHz": 4.54}, "Ge3": {"Vzz_1e21_V_per_m2": 5.77, "asymmetry": 0.32, "isotope": "73Ge", "quadrupole_coupling_size_MHz": 27.4, "highest_NQR_line_MHz": 4.52}}}, "ground_state": {"method": "r²SCAN", "program": "our DFT code", "energy_above_hull_meV_per_atom": 82, "magnetic_order": "none"}, "notes_on_the_results": {"notes": ["By Löwdin's projections, Ir1's d orbitals hold 8.16 electrons, and dxy + dx²−y² − (dxz + dyz)/2 − dz² is −0.17, with z along the axis of Vzz; Ir2's d orbitals hold 8.17 electrons, and dxy + dx²−y² − (dxz + dyz)/2 − dz² is 0.00, with z along the axis of Vzz. These counts move charge from anions to cations, so they compare only between sites with like neighbours, and to about 0.03 electron. A positive imbalance makes Vzz more positive, but uneven p orbitals, which aren't counted, often outweigh it.", "The gradient at Ir1 and Ir2 is less sure than the known error says. In our repeats of gradients over 0.3 × 10²¹ V/m² that passed our other checks, our DFT code's and VASP's sizes differed by over a quarter at 17 of 48 sites of Ni and 12 of 44 of Ir, against 4% of all others.", "At Ca, Cu, Ge1, Ge2 and Ge3, a coarser mesh of k-points may change the gradient by up to a quarter, or by 0.04 × 10²¹ V/m² where it is small."]}, "run_times": {"this_property": ["Our DFT code, r²SCAN single point with electric field gradients (10 atoms, 2,250 k-points, 800 eV cutoff): 3.1 min on 16 vCPUs (Intel Xeon).", "Our DFT code, r²SCAN single point with electric field gradients (10 atoms, 1,024 k-points, 800 eV cutoff): 5.8 min on 4 vCPUs (Intel Xeon).", "Our DFT code, r²SCAN single point (10 atoms, 486 k-points): 58 s on 4 vCPUs (Intel Xeon).", "Together these used 76 vCPU-minutes."]}}